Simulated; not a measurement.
{"material": "amorphous Ge₄₆Si₁₅Se₃₄Te₅", "nominal_atomic_percent": {"Ge": 46.0, "Se": 34.0, "Si": 15.0, "Te": 5.0}, "how_its_cells_were_made": "A learned potential (a NEP) cooled 6 melts of about 100 atoms (starting temperature 1200 K) at 0.7 K/ps, under 0.3 GPa, and another, PET-MAD, annealed them. VASP, in r²SCAN+rVV10 without spin, then relaxed each glass's atoms and volume at 0 K. The melts were cooled under a load, which was chosen to bring six trial glasses near their measured densities. So fast a quench leaves more disorder than a real glass has, and the composition may really crystallise or unmix.", "cell": "Number 5 of 6. One cell's values scatter about the glass's.", "atoms_in_the_cell": {"Ge": 46, "Se": 34, "Si": 15, "Te": 5}, "structure": {"method": "A learned potential's quench, last relaxed in r²SCAN+rVV10 by our DFT code.", "cubic_cell_side_angstrom": 13.825, "positions_angstrom": {"Ge": [[2.63, 6.01, 9.78], [5.41, 12.07, 0.64], [0.07, 0.03, 12.74], [8.15, 11.9, 10.94], [0.1, 3.35, 11.26], [2.17, 5.47, 5.36], [9.63, 13.29, 12.34], [4.97, 13.49, 9.84], [4.7, 5.08, 8.89], [10.41, 7.65, 6.86], [12.81, 4.53, 7.93], [12.24, 11.97, 9.68], [3.57, 9.74, 8.33], [3.4, 1.53, 10.32], [1.92, 8.13, 8.91], [2.12, 2.19, 8.33], [5.82, 1.37, 3.58], [3.49, 2.03, 2.39], [11.46, 2.41, 8.25], [7.58, 9.68, 8.37], [6.13, 11.53, 4.67], [6.91, 7.28, 4.52], [7.97, 8.38, 12.36], [9.54, 11.58, 0.29], [1.86, 1.16, 4.07], [9.94, 3.31, 12.01], [11.26, 10.0, 10.92], [12.27, 6.89, 8.3], [11.81, 2.23, 10.75], [7.89, 7.74, 6.9], [3.32, 2.22, 6.19], [12.54, 7.9, 10.61], [5.57, 9.83, 9.72], [7.04, 1.07, 9.76], [8.3, 1.51, 11.93], [9.05, 6.35, 13.62], [2.27, 6.68, 1.77], [5.48, 1.14, 6.16], [7.65, 11.85, 7.03], [13.72, 4.37, 5.67], [1.05, 4.21, 9.16], [5.63, 11.7, 11.41], [2.49, 3.27, 0.32], [1.74, 1.8, 12.2], [4.04, 4.49, 6.61], [8.93, 9.64, 10.44]], "Se": [[3.22, 13.78, 1.04], [0.52, 4.62, 1.03], [1.23, 11.8, 12.77], [3.87, 5.04, 13.23], [11.47, 9.34, 3.66], [12.21, 6.61, 12.61], [10.09, 12.61, 2.39], [8.95, 6.42, 3.42], [13.38, 10.27, 6.9], [2.04, 8.45, 12.75], [8.75, 13.18, 8.92], [5.22, 3.25, 10.38], [0.96, 8.22, 3.28], [10.3, 11.7, 5.99], [7.88, 2.58, 3.22], [6.66, 13.08, 2.81], [9.05, 5.34, 11.29], [6.62, 1.75, 13.62], [7.54, 10.2, 0.31], [7.79, 9.89, 3.86], [10.09, 3.28, 0.6], [9.7, 4.14, 6.23], [12.27, 5.3, 3.97], [13.01, 1.11, 0.86], [3.32, 5.07, 3.32], [12.17, 0.89, 4.18], [3.93, 10.41, 1.89], [7.51, 2.04, 7.42], [2.99, 12.92, 4.69], [7.15, 5.81, 8.57], [6.02, 4.72, 5.18], [6.92, 5.37, 0.79], [5.21, 12.88, 7.46], [0.35, 11.72, 2.47]], "Si": [[11.87, 13.68, 11.39], [0.86, 8.92, 10.83], [2.26, 6.23, 12.13], [1.71, 7.78, 5.36], [0.2, 5.25, 12.64], [11.4, 9.65, 5.94], [0.03, 0.16, 2.73], [7.54, 4.31, 6.83], [2.62, 12.12, 2.55], [0.56, 11.25, 10.64], [9.83, 10.91, 3.86], [7.82, 3.33, 1.05], [10.41, 6.05, 5.08], [0.28, 8.1, 7.19], [13.8, 1.94, 5.37]], "Te": [[11.42, 9.91, 13.57], [5.61, 7.79, 11.36], [2.22, 11.97, 8.8], [3.84, 9.2, 5.8], [13.7, 0.84, 7.72]]}}, "density": {"method": "The volume that VASP's r²SCAN+rVV10 gave after the learned potential's quench.", "known_error": "It was about 4% under the measured density in 32 chalcogenide glasses and films.", "g_per_cm3": 4.45}, "thermal_conductivity": {"method": "Calculated by the harmonic theory of Allen and Feldman, in r²SCAN+rVV10 without spin, by our plane-wave PAW DFT code. That relaxed the cell's atoms again at its volume, to 0.003 eV/Å, and found its force constants by perturbation theory, at 300 eV and Γ. They were interpolated to 4×4×4 wavevectors, with the long-ranged forces of the Born charges. A mode's diffusivity sums its couplings to the others by the heat flux, and we gave that sum's delta function a Gaussian's standard deviation of 0.49 meV, which is four spacings of the lower half of the modes. The modes have Bose–Einstein statistics, and the structure is frozen at every temperature. Anharmonicity, the long free paths of sound waves, any electrons' heat and a film's interfaces are left out.", "known_error": "It usually reads low, and it failed its check on changes. For about 35 chalcogenide glasses and films at room temperature, it gave a median of about 0.75 of the measured value, and 0.6 to 1.15 for eight in ten. Most bulk selenides read about 0.7, as did Ge₂Sb₂Te₅, the best-measured film, while one laboratory's films and two Te-rich glasses mostly read high. It followed the changes among bulk Ge–Ga–Se glasses, but among like tellurides it did worse than assuming none. Other temperatures are unchecked, and many such glasses soften or crystallise below 600 K.", "at_300_k_w_per_m_k": 0.209, "along_x_y_and_z_at_300_k_w_per_m_k": [0.204, 0.21, 0.213], "by_temperature_w_per_m_k": {"100 K": 0.182, "150 K": 0.197, "200 K": 0.204, "250 K": 0.207, "300 K": 0.209, "400 K": 0.211, "500 K": 0.212, "600 K": 0.213}}, "dielectric_response": {"method": "Perturbation theory in r²SCAN+rVV10 by our DFT code, on one shifted k-point, with the ions' part from the harmonic modes at Γ. One soft mode can dominate that part in a cell.", "known_error": "These weren't checked against measurements, and defect levels in a quenched cell's gap can inflate them. In 99 chalcogenide cells the electronic constant was a median 6% above that of a method in VASP, and the static one 9%. In this cell, the program warned that the k-points may be too few for this response.", "electronic_dielectric_constant": 14.0, "static_dielectric_constant": 21.5, "mean_born_charges_e": {"Ge": 0.96, "Se": -1.84, "Si": 1.72, "Te": -1.5}}, "run_times": ["r²SCAN+rVV10 relaxation, perturbation theory with a field and Allen–Feldman sums in our DFT code (100 atoms): 764 s on 16 vCPUs (AMD EPYC)."]}